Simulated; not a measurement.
{"formula": "AgSn2TeS3", "space_group": "R-3m", "property": "surface energy and band edges", "of": {"face": "(1 0 -1 1)", "termination": "half a plane of Sn, with Ag at 0.48 Å beneath it as cut"}, "method": {"name": "r²SCAN+rVV10 on a slab", "program": "dft"}, "notes": ["The cut leaves half of one plane on each side, and a face that ends in a whole plane can have very different values.", "The cut breaks 3.6 Ag–S (2.45 Å), 3.6 Sn–S (2.58 Å) and 1.8 Sn–Te (2.95 Å) bonds per nm², besides 1.8 Ag–Ag (3.00 Å) contacts, for the two new faces together.", "The slab is bare and stoichiometric. A learned potential (PET-OMat) chose its cut and starting positions, from which r²SCAN+rVV10 relaxed it, with its middle held.", "The values leave out spin–orbit coupling.", "The remaining notes are on the crystal's structure and ground state.", "r²SCAN+rVV10 puts Cu's and Ag's filled d levels too high, so such a compound's gap is typically 0.6 to 1.1 eV too narrow, and can close."], "caution": "Some of these results are doubtful; see the notes after them.", "values": {"surface_energy_J_per_m2": null, "ionisation_energy_eV": null, "electron_affinity_eV": null}, "structure": {"cell": {"a": 7.841, "c": 20.267}, "sites": [["Ag", "6c", 0, 0, 0.4261], ["Sn", "3a", 0, 0, 0], ["Sn", "9d", 0.5, 0, 0.5], ["Te", "6c", 0, 0, 0.2597], ["S", "18h", 0.153, 0.847, 0.0982]], "relaxed_in": "r²SCAN+rVV10", "starting_structure": "a calculated one from the Alexandria database", "slab": {"atoms": 84, "thickness_A": 19.3, "surface_cell": {"a": 8.13, "b": 13.75, "gamma": 92.4}}}, "ground_state": {"method": "r²SCAN+rVV10", "program": "dft", "energy_above_hull_meV_per_atom": 60, "magnetic_order": "none"}, "notes_on_the_results": {"notes": ["More than 3.5 Å below the face, neighbouring atoms move 0.5 Å against each other as the slab relaxes, so it may no longer be a piece of this crystal. So its figures are unreliable, and none is given as a value."], "on_the_method": {"known_error": "None applies, since it gives no value."}}, "run_times": {"this_property": ["The learned potential PET-OMat, first guess at the structure, which DFT may not use (14 atoms): 14 s on 4 vCPUs (AMD EPYC).", "The learned potential PET-OMat, screening and relaxations of candidate slabs, 3 runs (at most 128 atoms): from 99 s (1 face) to 6.5 min (13 faces) on 16 vCPUs, summing to 11 min.", "r²SCAN+rVV10 relaxation in a fixed cell, 6 runs (cell with vacuum): from 56 s (56 atoms, 6 k-points, 7 steps) to 9.6 min (140 atoms, 4 k-points, 10 steps) on 16 vCPUs, summing to 22 min.", "r²SCAN+rVV10 single point, 19 runs: from 14 s (28 atoms, 60 k-points) to 6.0 min (70 atoms, 28 k-points, cell with vacuum) on 16 vCPUs, summing to 30 min.", "r²SCAN+rVV10 single point, 2 runs (14 atoms): 37 s (96 k-points) and 51 s (160 k-points) on 4 vCPUs (Intel Xeon).", "r²SCAN+rVV10 single point with band energies, 3 runs (cell with vacuum): from 96 s (84 atoms, 12 k-points, bands at 14 k-points) to 11 min (140 atoms, 6 k-points, bands at 14 k-points) on 16 vCPUs, summing to 19 min.", "r²SCAN+rVV10 single point with band energies, 2 runs (14 atoms, bands at 1 k-point): 12 s (50 k-points) and 13 s (4×4×4 k-mesh) on 4 vCPUs (Intel Xeon).", "HSE06 single point with band energies (14 atoms, 50 k-points, bands at 1 k-point): 49 s on 16 vCPUs (Intel Xeon).", "HSE06 single point (14 atoms, 50 k-points): 90 s on 16 vCPUs (AMD EPYC).", "HSE06 single point, 2 runs (cell with vacuum): 5.3 min (56 atoms, 6 k-points) and 8.6 min (84 atoms, 4 k-points) on 16 vCPUs (AMD EPYC).", "Together these used 26 vCPU-hours.", "These runs were for 6 cuts of its faces together."]}}